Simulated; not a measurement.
{"formula": "Y4Sc3Pd2", "space_group": "C2/m", "property": "altermagnetism and spin splitting", "method": {"name": "r²SCAN", "program": "dft", "known_error": "Its classing of a given order agreed with a second analysis for all 137 antiferromagnets in our tests, so it is as sure as the calculated order and structure."}, "notes": ["The remaining notes are on the crystal's structure and ground state.", "r²SCAN can give a metal moments that are too large, or that the real one lacks, and can choose the wrong order."], "values": {"is_altermagnet": false, "largest_spin_moment_within_a_sphere_μB": 0.17}, "structure": {"cell": {"a": 16.523, "b": 3.578, "c": 8.791, "beta": 114.09}, "sites": [["Y", "4i", 0.2363, 0, 0.1693], ["Y", "4i", 0.3761, 0, 0.6164], ["Sc", "2a", 0, 0, 0], ["Sc", "4i", 0.0678, 0, 0.6821], ["Pd", "4i", 0.3914, 0, 0.0616]], "relaxed_in": "r²SCAN", "starting_structure": "a calculated one from the Alexandria database"}, "ground_state": {"method": "r²SCAN", "program": "dft", "energy_above_hull_meV_per_atom": 80, "magnetic_order": "antiferromagnetic"}, "notes_on_the_results": {"notes": ["In the calculated order, spins are opposed in all of the Sc2–Sc2 pairs at 3.07 Å and in all of the Sc2–Y2 pairs at 3.48 Å. An element's sites are numbered as they come in the structure. The real crystal's pattern can be another.", "It isn't an altermagnet, since an inversion takes one spin's atoms to the other's, which makes the two spins' bands the same at every k-point. None of the orders that were searched is one."]}}